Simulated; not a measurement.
{"formula": "ZrTi3Mo2", "space_group": "P4/mmm", "property": "Bader charges", "method": {"name": "r²SCAN, with Bader's analysis of the density", "program": "our DFT code", "known_error": "In our tests on over 100 crystals, our DFT code's and VASP's mean charges of an element differed by 0.01 e in the median, and by about 0.3 e at most, in perchlorates, where our DFT code's match a calculation with all the electrons."}, "notes": ["Sites are numbered by element in the order of the structure's list, and are given only where an element's atoms differ by 0.05 e or more.", "A Bader charge is not an oxidation state: in a salt it's usually smaller, and in an alloy it also counts how the atoms share the space.", "Our own script averages the atoms' charges, and gives any maximum of the density on a bond between two like atoms of a non-metal or metalloid to those atoms.", "Electrons between the atoms, as in an electride, count as an atom's unless the density has a maximum there."], "structure": {"cell": {"a": 3.227, "c": 9.956}, "sites": [["Zr", "1a", 0, 0, 0], ["Ti", "1d", 0.5, 0.5, 0.5], ["Ti", "2h", 0.5, 0.5, 0.2038], ["Mo", "2g", 0, 0, 0.339]], "relaxed_in": "r²SCAN", "starting_structure": "a calculated one from the Alexandria database"}, "values": {"mean_charges_e": {"Zr": 0.18, "Ti": 0.86, "Mo": -1.39}, "charges_of_unlike_sites_e": {"Ti1": 1.12, "Ti2": 0.73}, "mean_basin_volumes_Å3": {"Zr": 21.8, "Ti": 12.2, "Mo": 22.6}}, "ground_state": {"method": "r²SCAN", "program": "our DFT code", "energy_above_hull_meV_per_atom": 83, "magnetic_order": "none"}, "run_times": {"this_property": ["Our DFT code, r²SCAN single point with Bader charges (6 atoms, 864 k-points): 15 s on 4 vCPUs (AMD EPYC)."]}}